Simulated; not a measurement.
{"formula": "Hf2CrRh", "space_group": "P4/mmm", "property": "Bader charges", "method": {"name": "r²SCAN, with Bader's analysis of the density", "program": "our DFT code", "known_error": "In our tests on over 100 crystals, our DFT code's and VASP's mean charges of an element differed by 0.01 e in the median, and by about 0.3 e at most, in perchlorates, where our DFT code's match a calculation with all the electrons."}, "notes": ["A Bader charge is not an oxidation state: in a salt it's usually smaller, and in an alloy it also counts how the atoms share the space.", "Our own script averages the atoms' charges, and gives any maximum of the density on a bond between two like atoms of a non-metal or metalloid to those atoms.", "Electrons between the atoms, as in an electride, count as an atom's unless the density has a maximum there.", "The values leave out spin–orbit coupling.", "The remaining notes are on the crystal's structure and ground state.", "r²SCAN puts the magnetic metals Cr, Fe and Co too low in energy beside many of their compounds, so one that has been made can seem unstable, most of all where that element is among its competing phases.", "r²SCAN can give a metal moments that are too large, or that the real one lacks, and can choose the wrong order."], "caution": "The crystal's structure or ground state is in some doubt; see the notes after the results.", "values": {"mean_charges_e": {"Hf": 1.21, "Cr": -0.79, "Rh": -1.63}, "mean_basin_volumes_Å3": {"Hf": 14.6, "Cr": 17.1, "Rh": 21.3}}, "structure": {"cell": {"a": 3.222, "c": 6.516}, "sites": [["Hf", "2g", 0, 0, 0.2473], ["Cr", "1c", 0.5, 0.5, 0], ["Rh", "1d", 0.5, 0.5, 0.5]], "relaxed_in": "r²SCAN", "starting_structure": "a calculated one from the Alexandria database"}, "ground_state": {"method": "r²SCAN", "program": "our DFT code", "energy_above_hull_meV_per_atom": 45, "magnetic_order": "ferromagnetic", "kind_of_order_is_decided_in_this_method": false}, "notes_on_the_results": {"notes": ["The remaining notes are on the crystal's structure and ground state.", "The magnetic order is undecided, since the lowest states are too close to rank with confidence."]}, "run_times": {"this_property": ["Our DFT code, r²SCAN single point with Bader charges (4 atoms, 3,468 k-points, spin-polarised): 70 s on 4 vCPUs (AMD EPYC)."]}}